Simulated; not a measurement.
{"formula": "CaLa6Te8", "space_group": "Fm-3m", "property": "orbital make-up of the electronic states", "method": {"name": "r²SCAN+rVV10, with Löwdin's projections of the states", "program": "our DFT code", "known_error": "In our tests on 61 crystals, our DFT code and VASP agreed within 0.05 eV on a centre and 1 point on a share nine times in ten, but another choice of orbitals often changes a share by 10 to 60% of itself, and typically moves a centre by 0.1 eV, or by 0.3 for an early metal's d and 0.7 for a metal's p."}, "notes": ["Our DFT code projects the states on free atoms' orbitals, made orthogonal by Löwdin's method, and our own script averages over energy, so counts and shares are approximate.", "A shell's centre is the mean energy of the middle 80% of its filled states, over all its element's atoms, and its marks are the means around their 10% and 90% points. Its count includes its share of the bonds, so a formally empty shell has one too.", "Energies are from the Fermi level, and states are counted down to −12 eV, or −17 for La 5d, Te 5s and Te 5p. A shell may have gaps between its marks, so its centre is a mean and needn't be a level. Weight in a distant band can pull a mark far out, and the centre too.", "Densities of states are of both spins, and are converged to about 5%, except beside narrow peaks and in dips. Those at the Fermi level are averaged over about 0.1 eV, so beside a steep edge they take in its tail.", "The rest of the states lies in shells that aren't named, such as most elements' outer s, or in no orbital, as between the atoms. Most metals' empty p shells aren't projected on, so their neighbours' counts and shares take in part of that weight.", "The empty d shell of Ca is projected on for the shares, and not for the counts.", "The d shells of Ca and La are wide enough to take in part of the neighbours' states, so their weight in the filled states and at the Fermi level can be too high.", "The f shell of La is empty in the free atom, so its count is mixed in from other states, and its weight in the filled states and at the Fermi level depends much on the projection.", "These states are calculated without spin–orbit coupling, which would split Te 5p."], "structure": {"cell": {"a": 12.878}, "sites": [["Ca", "4a", 0, 0, 0], ["La", "24d", 0, 0.25, 0.25], ["Te", "8c", 0.25, 0.25, 0.25], ["Te", "24e", 0.2492, 0, 0]], "relaxed_in": "r²SCAN+rVV10", "starting_structure": "a calculated one from the Alexandria database"}, "values": {"filled_shells": {"La 5d": {"electrons_per_atom": 2.1, "centre_eV": null, "lower_mark_eV": null, "upper_mark_eV": -0.3}, "La 4f": {"electrons_per_atom": 0.2, "centre_eV": -2.35, "lower_mark_eV": -4.4, "upper_mark_eV": -0.1}, "Te 5s": {"electrons_per_atom": 1.6, "centre_eV": -11.83, "lower_mark_eV": -12.3, "upper_mark_eV": -11.5}, "Te 5p": {"electrons_per_atom": 4.5, "centre_eV": -3.52, "lower_mark_eV": -4.6, "upper_mark_eV": -2.5}}, "states_at_the_fermi_level_per_eV_per_atom": 0.34, "mean_states_per_eV_per_atom_in_ranges_from_the_fermi_level": {"−1.5 to 0 eV": 0.18, "−0.3 to 0 eV": 0.32, "0 to 0.3 eV": 0.37, "0 to 1.5 eV": 2.56}, "shares_at_the_fermi_level_percent": {"La 5d": 71, "La 4f": 16, "Te 5p": 7, "Ca 3d": 1, "the rest": 5}, "states_at_the_fermi_level_per_eV_per_atom_of_its_element": {"Ca 3d": 0.064, "La 5d": 0.6, "La 4f": 0.13, "Te 5s": 0.002, "Te 5p": 0.042}}, "ground_state": {"method": "r²SCAN+rVV10", "program": "our DFT code", "energy_above_hull_meV_per_atom": 11, "magnetic_order": "none"}, "notes_on_the_results": {"notes": ["Part of La 5d lies far down, among the s bands, which pull its lower mark down to −8.7 eV, and can pull its centre too, which comes out at −3.24 eV, so neither is given as a value.", "Within 1.5 eV of the Fermi level the density of states, per eV and atom and averaged over about 0.1 eV, is highest (12.17) at +1.45 eV. Unaveraged, it is under 0.002, as in a gap or a very light band, from about −2.07 to −1.12 eV."]}, "run_times": {"this_property": ["Our DFT code, r²SCAN+rVV10 single point with density of states, 2 runs (15 atoms, 5×5×5 k-mesh, 9×9×9 k-mesh for the density of states): 32 to 33 s each on 16 vCPUs (AMD EPYC).", "Of these, the runs added for the analysis of the shells (methods run: r²SCAN+rVV10) used 8.8 vCPU-minutes.", "Of these, the runs added for the analysis of the Fermi level (methods run: r²SCAN+rVV10) used 8.5 vCPU-minutes.", "A calculation may also rest on runs that weren't added for it."]}}